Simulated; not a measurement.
{"formula": "Sc4FePd3", "space_group": "P4/mmm", "property": "plasma frequency and Fermi velocity", "method": {"name": "r²SCAN", "program": "The DFT code and BoltzTraP2 26.3.1", "known_error": "In our tests on 28 metals, its plasma frequencies missed the measured ones by 13% in the median and were mostly too high, most of all in the magnets Fe and FeSn, at 1.7 and 2.6 times the measured."}, "notes": ["BoltzTraP2 interpolated the bands from 156 irreducible k-points. The sums over the Fermi surface are at 300 K, without spin–orbit coupling. The plasma frequency is Drude's, unscreened. All electrons are taken to have one mean free path λ, which isn't calculated. Correlations that make electrons heavier are left out.", "These are the figures of the magnetic order that is given, and can change much with that order.", "The remaining notes are on the crystal's structure and ground state.", "r²SCAN puts the magnetic metals Cr, Fe and Co too low in energy beside many of their compounds, so one that has been made can seem unstable, most of all where that element is among its competing phases.", "r²SCAN can give a metal moments that are too large, or that the real one lacks, and can choose the wrong order."], "caution": "The crystal's structure or ground state is in some doubt; see the notes after the results.", "values": {"plasma_frequency_eV": 5.29, "rms_fermi_velocity_1e5_m_per_s": 5.21, "resistivity_times_mean_free_path_1e-16_ohm_m2": 10.4, "lowest_plasma_frequency_eV": 4.65, "highest_plasma_frequency_eV": 5.58, "resistivity_times_mean_free_path_along_best_axis_1e-16_ohm_m2": 8.72, "resistivity_times_mean_free_path_along_worst_axis_1e-16_ohm_m2": 17.0, "spin_polarisation_of_current_percent": 36}, "structure": {"cell": {"a": 3.278, "c": 13.019}, "sites": [["Sc", "2g", 0, 0, 0.1187], ["Sc", "2g", 0, 0, 0.3734], ["Fe", "1c", 0.5, 0.5, 0], ["Pd", "1d", 0.5, 0.5, 0.5], ["Pd", "2h", 0.5, 0.5, 0.252]], "relaxed_in": "r²SCAN", "starting_structure": "a calculated one from the Alexandria database"}, "ground_state": {"method": "r²SCAN", "program": "dft", "energy_above_hull_meV_per_atom": 54, "magnetic_order": "ferromagnetic", "kind_of_order_is_decided_in_this_method": false}, "notes_on_the_results": {"notes": ["The plasma frequency is 5.58 eV in the ab plane and 4.65 along c, with a root mean square of 5.29.", "The resistivity times λ is 8.72 × 10⁻¹⁶ Ω m² in the ab plane and 17.0 along c, with a harmonic mean of 10.4.", "The mean plasma frequency is 4.36 eV for the majority spin and 3.00 eV for the minority spin, which add in squares. In these sums the two spins have 0.27 and 0.42 states per eV and atom, with root-mean-square velocities of 6.82 and 3.80 × 10⁵ m/s. With one relaxation time, the current's spin polarisation is 36%, in favour of the majority spin.", "The remaining notes are on the crystal's structure and ground state.", "The magnetic order is undecided, since the lowest states are too close to rank with confidence."]}, "run_times": {"this_property": ["r²SCAN single point with band energies, 3 runs (8 atoms, 676 k-points, spin-polarised): from 15 s (bands at 70 k-points) to 23 s (bands at 320 k-points) on 16 vCPUs (AMD EPYC), summing to 55 s.", "BoltzTraP2, band interpolation and Boltzmann transport, 2 runs (8 atoms, 17 bands): 25 s (70 irreducible k-points) and 27 s (156 irreducible k-points) on 4 vCPUs (AMD EPYC).", "Together these used 18 vCPU-minutes."]}}